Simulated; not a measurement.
{"formula": "Rb2CO3", "space_group": "P2_1/c", "property": "the cohesive energy", "method": {"name": "diffusion Monte Carlo on cohesion, starting from the crystal as relaxed in r²SCAN", "program": "QMCPACK 4.4.0; Quantum ESPRESSO 7.5", "as_run": ["QMCPACK calculated the energy by diffusion Monte Carlo, with the nodes of LDA's orbitals, for the structure that r²SCAN relaxed, and moved no atom."], "by_quantity": ["cohesive energy: diffusion Monte Carlo"], "in_general": "Fixed-node diffusion Monte Carlo on LDA's orbitals with ccECP pseudopotentials, extrapolated from two supercells and two time steps, without vibrations or spin–orbit coupling. In our tests this set-up missed twelve simple crystals' measurements without zero-point energy (Goldzak et al., 2022) by 0.05 eV per atom on average and 0.12 at most. r²SCAN's average was 0.06. This set-up missed some compounds of Ti or later groups' metals by up to 0.8. Quantum ESPRESSO gives the crystal's orbitals and size corrections, and QMCPACK its energy. The free atoms are QMCPACK's on PySCF's orbitals, or PySCF's alone for H, Li, Be, Na and Mg. Our own scripts extrapolate the energies.", "caveats": ["The error is that of the walks' statistics and of the extrapolation from two supercells to an endless crystal, with an allowance for the fixed nodes and the pseudopotentials. That allowance, 0.06 eV per atom, mostly cancels between two forms of one formula. But a run scatters by about 0.02, or about its statistical error where that is larger, and such scatter doesn't cancel."]}, "notes": ["QMCPACK calculated the energy by diffusion Monte Carlo, with the nodes of LDA's orbitals, for the structure that r²SCAN relaxed, and moved no atom.", "The error is that of the walks' statistics and of the extrapolation from two supercells to an endless crystal, with an allowance for the fixed nodes and the pseudopotentials. That allowance, 0.06 eV per atom, mostly cancels between two forms of one formula. But a run scatters by about 0.02, or about its statistical error where that is larger, and such scatter doesn't cancel. The statistical error is a chosen aim, which longer walks would lower."], "values": {"cohesive_energy_by_diffusion_Monte_Carlo_in_eV_per_atom": 4.82, "correction_by_diffusion_Monte_Carlo_to_the_cohesive_energy_in_eV_per_atom": 0}, "structure": {"cell": {"a": 5.866, "b": 10.044, "c": 7.399, "beta": 98.32}, "sites": [["Rb", "4e", 0.2371, 0.2258, 0.474], ["Rb", "4e", 0.2596, 0.5824, 0.3102], ["C", "4e", 0.2521, 0.5823, 0.7401], ["O", "4e", 0.089, 0.6332, 0.8177], ["O", "4e", 0.2379, 0.0397, 0.1826], ["O", "4e", 0.4301, 0.6528, 0.7164]], "relaxed_in": "r²SCAN", "starting_structure": "a measured one from the Crystallography Open Database"}, "notes_on_the_results": {"notes": ["Cohesive energy by diffusion Monte Carlo: 4.82 ± 0.08 eV per atom, from free atoms with the same pseudopotentials, without zero-point motion.", "r²SCAN itself gives 4.82 eV per atom, so the correction by diffusion Monte Carlo is 0.00 ± 0.08.", "The walks were in supercells of 24 and 72 atoms at a time step of 0.025 Ha⁻¹, and in the smaller at 0.05 too. Their cohesive energies were first corrected in LDA, by +0.039 and +0.000 eV per atom for their k-points, and by −0.252 and −0.084 for their size, after Kwee, Zhang and Krakauer (2008). The extrapolation to an endless crystal then changes the larger's by +0.039, and that to no time step by −0.073. The walks' statistics alone give an error of 0.024."], "on_the_method": {"uncertainty_of_the_calculation": {"cohesive energy": "0.08 eV per atom"}}}, "run_times": {"this_calculation": ["Quantum ESPRESSO, LDA ground states without and with the KZK finite-size correction (24 atoms, 32 k-points, 420 Ry cutoff): 28 min on 32 vCPUs (AMD EPYC)."]}}